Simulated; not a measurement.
{"molecule": "Ni(CO)3(NCMe)", "what": "How (acetonitrile)tricarbonylnickel ionises, takes up an electron and breaks into ions, in the gas", "formula": "C5H3NNiO3", "ligands": {"CO": "carbonyl", "NCMe": "acetonitrile"}, "about": "Each species is calculated as one molecule in vacuum, in its lowest form found. Molecules are chosen to fill series, and some have never been made.", "series": ["The ions of M(CO)3(NCMe), in the gas", "The ions of Ni(CO)3L (L neutral), in the gas", "Ions by the loss of CO from M(CO)3(NCMe), in the gas", "Ions by the loss of CO from Ni(CO)3L (L neutral), in the gas", "Ions by the loss of NCMe from M(CO)3(NCMe), in the gas", "Ions by the loss of L from Ni(CO)3L (L neutral), in the gas"], "method": {"program": "PySCF 2.15.1, with density fitting. Our own code converges most of its orbitals, by direct minimisation, moves the atoms, and does some of its sums in a faster order.", "structures": "Relaxed in ωB97X-D3(BJ) and def2-TZVP (def2-SVP on C and H past 12 atoms), with core potentials beyond Kr, and with diffuse s and p functions for an anion. Differences of its forces gave the harmonic vibrations. Hirshfeld's charges and spins rest on spherical, spin-restricted Hartree–Fock atoms in their ground configurations, with fractional fillings.", "search": "A neutral's shapes, conformers and spins were searched with the learned potential OrbMol-v2, and then with DFT. Each ion was relaxed in its likely spins, first in def2-SVP, from the neutral's structure, from forms that the potential proposed and, with up to 8 atoms, from stretched and bent ones. It's the lowest form that any start reached, even if its bonds changed. Other isomers weren't searched for, and may lie lower. Anions were also given a start with an acetonitrile bound side-on. For Ni(CO)2(NCMe) the neutral was also given a start with its acetonitrile side-on, and the ions started from an earlier search's forms too. For Ni(CO)2(NCMe), a low form with other bonds that the search had passed over was then tried in ωB97M-V. DFT then also relaxed Ni(CO)3(NCMe)⁻ and Ni(CO)2(NCMe)⁻ from the potential's forms with an acetonitrile split into CH3 and CN on the metal. DFT then also relaxed Ni(CO)3(NCMe)⁻ and Ni(CO)2(NCMe)⁻ from the potential's forms with CN on the metal, and the acetonitrile's CH3 on a CO. No neutral had such a start, so an affinity to one of those forms includes the energy of its change of bonds. Whatever its spin, such a further form is given only if, with the shared terms, it's over 0.05 eV below the first in ωB97M-V, and below it in another functional too.", "energies": "Differences of single points on those structures, with all electrons and scalar relativity (X2C), in x2c-TZVPPall with diffuse s, p and d functions (on H, x2c-TZVPall with a diffuse s). Each electronic state is the lowest found in ωB97X-D3(BJ), and the other methods start from it. Open shells are unrestricted, and so is a singlet where that was found to lower it. The main method is ωB97M-V, whose VV10 term is added after convergence, and B2GP-PLYP is a double hybrid. Each species has the spin that is lowest in ωB97M-V, unless all three other functionals put another lower. PBE0, and r²SCAN more so, tend to spread a hole or an extra electron too widely, which makes such ions too stable. An anion counts only if it holds its electron, in ωB97M-V and at its own structure, since the energy of one that doesn't depends on the basis.", "shared_terms": "Every method's value includes the same spin–orbit shift, from two-component X2C with Boettger's screening, in a split-valence basis, with 30% exact and 70% non-collinear Slater exchange, whose spin part is scaled where a transition metal's spin would otherwise change. In tests that scaling itself lowered a state by up to 0.14 eV (2% of an ionisation energy), and which states had it isn't recorded. The shift can also miss much of a degenerate level's lowering, which matters most in small radicals of heavy metals. Adiabatic values and thresholds are for 0 K, with the same unscaled zero-point energies. Vertical ones have none. An affinity is positive where the anion lies below the neutral.", "neutrals_whose_search_was_refined_in_PBE0-D3(BJ)_in_dft": ["Ni(CO)3(NCMe)", "Ni(CO)2(NCMe)", "CO", "Ni(CO)3", "MeCN"]}, "checks_against_measurements": ["On 24 measured vertical ionisation energies of transition metals' compounds (d⁰ and d¹⁰ halides and oxides, metallocenes and two carbonyls), ωB97M-V is off by a mean of 0.22 eV (2.3%), which passes the limit of 5% that was set beforehand, as do its trends. It had no case like this one, so this counts as unchecked.", "On 23 measured adiabatic ionisation energies of transition metals' compounds (small oxides, carbonyls, Cp compounds and three monofluorides), ωB97M-V is off by a mean of 0.22 eV (2.9%), which passes the limit of 5% that was set beforehand, as do its trends. It had no case like this one, so this counts as unchecked.", "On 36 measured adiabatic electron affinities of transition metals' compounds (mostly oxides and carbonyls, with only two halides), ωB97M-V is off by a mean of 0.20 eV (9.8%), which passes the limit of 12% that was set beforehand, as do its trends. It had no case like this one, so this counts as unchecked.", "On 14 measured vertical detachment energies (two thirds of them of metal halides' closed-shell anions), ωB97M-V is off by a mean of 0.13 eV (2.7%), but that is too few to judge. It gave no value for 1 more. Its mean signed error is -2.0%, and its largest is 0.22 eV. Its differences between related molecules are 17% off, and 5 of the 5 that are clearly not zero have the right sign. The other methods' mean errors are PBE0-D3(BJ) 11.1% on 14, r²SCAN-D4 15.0% on 14, B2GP-PLYP-D3(BJ) 5.4% on 14, CCSD(T) 1.2% on 14.", "On 16 measured thresholds of dissociative ionisation (of halomethanes, three hydrides and three carbonyls), ωB97M-V is off by a mean of 0.25 eV (2.1%), which passes the limit of 3% that was set beforehand, as do its trends. It had no case like this one, so this counts as unchecked.", "Vertical affinities and the other thresholds have no check of their own."], "check_of_the_search": "120 of these molecules, of up to 25 atoms, were drawn at random and calculated again from other starts, with twice the search. Of 63 main-group ones, 59 kept their ionisation energies and adiabatic affinity within 0.05 eV (about 0.5% of an ionisation energy), and in 1 a value changed by over 0.2 eV or only one search found the ion. Of 57 with a transition metal, 54 kept their ionisation energies and adiabatic affinity within 0.05 eV (about 0.5% of an ionisation energy), and in none a value changed by over 0.2 eV or only one search found the ion.", "check_in_a_second_code": "Psi4 1.11 repeated ωB97M-V's single points for 56 small molecules drawn at random, from its own first guess and with no search for the electronic state. Of 99 adiabatic ionisation energies and affinities, 88 agree within 0.02 eV (about 0.2% of an ionisation energy, or 1% of an affinity), and 9 differ by over 0.1 eV. In 8 of those Psi4's total energies are the higher, as they would be if it stopped in a higher state. The median difference is 0.3 meV. ", "doubts": ["Some of these results are doubtful; see the notes after them."], "ionisation": {"vertical_ionisation_energy": {"eV": {"ωB97M-V": 7.09, "PBE0-D3(BJ)": 7.25, "r²SCAN-D4": 7.79, "B2GP-PLYP-D3(BJ)": 9.29}, "agreement": "They agree on its sign, and span 2.20 eV (31% of ωB97M-V's).", "of_which_eV": {"spin–orbit": -0.01}}, "adiabatic_ionisation_energy": {"eV": {"ωB97M-V": 6.47, "PBE0-D3(BJ)": 6.78, "r²SCAN-D4": 7.57, "B2GP-PLYP-D3(BJ)": 8.96}, "agreement": "They agree on its sign, and span 2.49 eV (38% of ωB97M-V's).", "of_which_eV": {"zero-point": -0.04, "spin–orbit": 0.0}}, "the_ion's_relaxation_from_the_neutral's_structure_in_ωB97M-V_eV": -0.59, "the_orbital_that_is_emptied_in_ωB97M-V": {"percent_on": {"Ni 3d": 75, "C 2p": 11, "C 2s": 6, "O 2p": 5}, "rms_radius_Å": 1.3, "without_that_electron_it_is_a": "doublet"}}, "attachment": {"adiabatic_electron_affinity": {"the_ion_is": "loosely held pieces", "eV": {"ωB97M-V": 0.8, "PBE0-D3(BJ)": 1.05, "r²SCAN-D4": 1.1, "B2GP-PLYP-D3(BJ)": 0.12}, "agreement": "They agree on its sign, and span 0.98 eV (123% of ωB97M-V's).", "of_which_eV": {"zero-point": 0.05, "spin–orbit": 0.0}}, "anion's_vertical_detachment_energy": {"the_ion_is": "loosely held pieces", "eV": {"ωB97M-V": 1.47, "PBE0-D3(BJ)": 1.74, "r²SCAN-D4": 1.93, "B2GP-PLYP-D3(BJ)": 1.32}, "agreement": "They agree on its sign, and span 0.61 eV (41% of ωB97M-V's).", "of_which_eV": {"spin–orbit": 0.0}}, "the_extra_electron's_orbital_in_the_relaxed_anion_in_ωB97M-V": {"percent_on": {"C 2p": 64, "O 2p": 24, "beyond the free atoms' filled and partly filled shells": 12}, "rms_radius_Å": 2.3, "without_that_electron_it_is_a": "singlet"}, "notes": ["At the neutral's structure, Ni(CO)3(NCMe)⁻ isn't bound in these calculations, so no vertical affinity is given.", "Ni(CO)3(NCMe)⁻ has 1 stretched or broken Ni–N bond (6.30 Å). Without the long bond, its pieces are C3NiO3 (Hirshfeld charge -0.94) and C2H3N (Hirshfeld charge -0.06).", "A spectrum is unlikely to show the adiabatic value, since that form is so unlike the neutral, and a barrier may lie between them.", "With its dipole of 6.9 D in ωB97M-V, the neutral probably does hold an electron at its own structure, in a diffuse orbital, by up to a few tenths of an eV."]}, "breaking": {"a_threshold_is": "The least energy that an electron has to bring, for two parts at rest in their lowest forms. An ion can appear later than that, since no barrier or rate of breaking is calculated, and attachment happens only at the molecule's resonances, which aren't calculated either. A negative threshold means that the step gives out energy. To break a bond into neutrals or an ion pair, an electron usually has to excite the molecule first, which can take several eV more than the energy given. Only the breaks that are listed were calculated, and another, such as one within a ligand or the loss of H2 or HX, may need less.", "breaks": [{"parts": [{"species": "Ni(CO)2(NCMe)", "name": "(acetonitrile)dicarbonylnickel", "spins": {"Ni(CO)2(NCMe)": "singlet", "Ni(CO)2(NCMe)⁺": "doublet", "Ni(CO)2(NCMe)⁻": "doublet"}, "in_ωB97M-V_eV": {"adiabatic ionisation energy, to Ni(CO)2(NCMe)⁺ (rearranged)": 6.23, "adiabatic electron affinity, to Ni(CO)2(NCMe)⁻ (rearranged)": 1.09}, "notes": ["Ni(CO)2(NCMe) has 1 further Ni–C contact at a bonding distance (1.94 Å).", "Ni(CO)2(NCMe)⁺ has 1 stretched or broken Ni–C bond (3.09 Å).", "Ni(CO)2(NCMe)⁻ has 1 stretched or broken Ni–N bond (3.16 Å), 1 stretched or broken C–C bond (3.79 Å) and 1 new Ni–C contact at a bonding distance (2.05 Å).", "In ωB97M-V a doublet form of Ni(CO)2(NCMe)⁻ with no acetonitrile split lies 0.92 eV higher at 0 K, and gives an affinity of 0.17 eV."]}, {"species": "CO", "name": "carbon monoxide", "spins": {"CO": "singlet", "CO⁺": "doublet"}, "in_ωB97M-V_eV": {"adiabatic ionisation energy": 14.21}, "notes": ["No form of CO⁻ was found that holds its electron and lies less than 1 eV above CO, in ωB97X-D3(BJ) and without zero-point energy."]}], "thresholds": [{"bond dissociation energy at 0 K": "Ni(CO)3(NCMe) → Ni(CO)2(NCMe) + CO", "eV": {"ωB97M-V": 0.84, "PBE0-D3(BJ)": 1.0, "r²SCAN-D4": 1.24, "B2GP-PLYP-D3(BJ)": 1.73}, "agreement": "They agree on its sign, and span 0.89 eV (106% of ωB97M-V's).", "of_which_eV": {"zero-point": -0.06, "spin–orbit": 0.0}}, {"dissociative ionisation": "e⁻ + Ni(CO)3(NCMe) → Ni(CO)2(NCMe)⁺ (rearranged) + CO + 2 e⁻", "eV": {"ωB97M-V": 7.07, "PBE0-D3(BJ)": 7.47, "r²SCAN-D4": 8.47, "B2GP-PLYP-D3(BJ)": 9.7}, "agreement": "They agree on its sign, and span 2.63 eV (37% of ωB97M-V's).", "of_which_eV": {"zero-point": -0.09, "spin–orbit": 0.0}, "dissociation_energy_of_Ni(CO)3(NCMe)⁺_into_these_in_ωB97M-V_eV": 0.6}, {"dissociative ionisation": "e⁻ + Ni(CO)3(NCMe) → Ni(CO)2(NCMe) + CO⁺ + 2 e⁻", "eV": {"ωB97M-V": 15.05, "PBE0-D3(BJ)": 14.98, "r²SCAN-D4": 15.08, "B2GP-PLYP-D3(BJ)": 15.75}, "agreement": "They agree on its sign, and span 0.77 eV (5% of ωB97M-V's).", "of_which_eV": {"zero-point": -0.06, "spin–orbit": 0.0}, "dissociation_energy_of_Ni(CO)3(NCMe)⁺_into_these_in_ωB97M-V_eV": 8.58}, {"dissociative attachment": "e⁻ + Ni(CO)3(NCMe) → Ni(CO)2(NCMe)⁻ (rearranged) + CO", "eV": {"ωB97M-V": -0.25, "PBE0-D3(BJ)": 0.1, "r²SCAN-D4": 0.35, "B2GP-PLYP-D3(BJ)": 2.12}, "agreement": "They disagree on its sign, and span 2.37 eV (948% of ωB97M-V's).", "of_which_eV": {"zero-point": -0.23, "spin–orbit": 0.0}, "dissociation_energy_of_Ni(CO)3(NCMe)⁻_into_these_in_ωB97M-V_eV": 0.55}, {"ion pair": "e⁻ + Ni(CO)3(NCMe) → Ni(CO)2(NCMe)⁻ (rearranged) + CO⁺ + e⁻", "eV": {"ωB97M-V": 13.97, "PBE0-D3(BJ)": 14.08, "r²SCAN-D4": 14.18, "B2GP-PLYP-D3(BJ)": 16.14}, "agreement": "They agree on its sign, and span 2.17 eV (16% of ωB97M-V's).", "of_which_eV": {"zero-point": -0.23, "spin–orbit": 0.0}}]}, {"parts": [{"species": "Ni(CO)3", "name": "tricarbonylnickel", "spins": {"Ni(CO)3": "singlet", "Ni(CO)3⁺": "doublet", "Ni(CO)3⁻": "doublet"}, "in_ωB97M-V_eV": {"adiabatic ionisation energy": 7.57, "adiabatic electron affinity": 0.89}}, {"species": "MeCN", "name": "acetonitrile", "spins": {"MeCN": "singlet", "MeCN⁺": "doublet"}, "in_ωB97M-V_eV": {"adiabatic ionisation energy": 11.86}, "notes": ["No form of MeCN⁻ was found that holds its electron and lies less than 1 eV above MeCN, in ωB97X-D3(BJ) and without zero-point energy."]}], "thresholds": [{"bond dissociation energy at 0 K": "Ni(CO)3(NCMe) → Ni(CO)3 + MeCN", "eV": {"ωB97M-V": 0.51, "PBE0-D3(BJ)": 0.6, "r²SCAN-D4": 0.82, "B2GP-PLYP-D3(BJ)": 1.14}, "agreement": "They agree on its sign, and span 0.63 eV (124% of ωB97M-V's).", "of_which_eV": {"zero-point": -0.05, "spin–orbit": 0.0}}, {"dissociative ionisation": "e⁻ + Ni(CO)3(NCMe) → Ni(CO)3⁺ + MeCN + 2 e⁻", "eV": {"ωB97M-V": 8.08, "PBE0-D3(BJ)": 8.45, "r²SCAN-D4": 9.47, "B2GP-PLYP-D3(BJ)": 10.71}, "agreement": "They agree on its sign, and span 2.63 eV (33% of ωB97M-V's).", "of_which_eV": {"zero-point": -0.07, "spin–orbit": 0.0}, "dissociation_energy_of_Ni(CO)3(NCMe)⁺_into_these_in_ωB97M-V_eV": 1.61}, {"dissociative ionisation": "e⁻ + Ni(CO)3(NCMe) → Ni(CO)3 + MeCN⁺ + 2 e⁻", "eV": {"ωB97M-V": 12.38, "PBE0-D3(BJ)": 12.39, "r²SCAN-D4": 12.5, "B2GP-PLYP-D3(BJ)": 13.2}, "agreement": "They agree on its sign, and span 0.82 eV (7% of ωB97M-V's).", "of_which_eV": {"zero-point": -0.19, "spin–orbit": 0.0}, "dissociation_energy_of_Ni(CO)3(NCMe)⁺_into_these_in_ωB97M-V_eV": 5.9}, {"dissociative attachment": "e⁻ + Ni(CO)3(NCMe) → Ni(CO)3⁻ + MeCN", "eV": {"ωB97M-V": -0.38, "PBE0-D3(BJ)": -0.6, "r²SCAN-D4": -0.65, "B2GP-PLYP-D3(BJ)": 0.26}, "agreement": "They disagree on its sign, and span 0.91 eV (239% of ωB97M-V's).", "of_which_eV": {"zero-point": -0.06, "spin–orbit": 0.0}, "dissociation_energy_of_Ni(CO)3(NCMe)⁻_into_these_in_ωB97M-V_eV": 0.43}, {"ion pair": "e⁻ + Ni(CO)3(NCMe) → Ni(CO)3⁻ + MeCN⁺ + e⁻", "eV": {"ωB97M-V": 11.49, "PBE0-D3(BJ)": 11.18, "r²SCAN-D4": 11.02, "B2GP-PLYP-D3(BJ)": 12.32}, "agreement": "They agree on its sign, and span 1.30 eV (11% of ωB97M-V's).", "of_which_eV": {"zero-point": -0.2, "spin–orbit": 0.0}}]}], "notes": ["In ωB97M-V the lowest dissociative ionisation here is e⁻ + Ni(CO)3(NCMe) → Ni(CO)2(NCMe)⁺ (rearranged) + CO + 2 e⁻, at 7.07 eV. It's the lowest in the other methods too.", "Of the thresholds given, the lowest whose ion keeps its own bonds is e⁻ + Ni(CO)3(NCMe) → Ni(CO)3⁺ + MeCN + 2 e⁻, at 8.08 eV.", "In ωB97M-V the lowest dissociative attachment here is e⁻ + Ni(CO)3(NCMe) → Ni(CO)3⁻ + MeCN, at -0.38 eV. It's the lowest in the other methods too."]}, "structures": [{"species": "Ni(CO)3(NCMe)", "spin": "singlet", "in_ωB97X-D3(BJ)": {"parts": [{"part": "Ni", "count": 1, "Hirshfeld_charge_e": -0.07}, {"part": "CO", "count": 3, "distances_Å": {"Ni–C": 1.816}, "Hirshfeld_charge_e": -0.03}, {"part": "NCMe", "count": 1, "distances_Å": {"Ni–N": 2.005}, "Hirshfeld_charge_e": 0.18}], "angles_degrees": {"C–Ni–C": [112], "C–Ni–N": [107]}, "zero_point_energy_eV": 1.933, "atoms_Å": "Ni 0.000 0.000 0.000; C -1.689 0.639 0.196; O -2.727 1.096 0.325; C 1.008 0.315 1.478; O 1.633 0.574 2.398; C 0.791 0.652 -1.499; O 1.284 1.120 -2.417; C -0.334 -4.576 -0.481; C -0.226 -3.126 -0.331; N -0.141 -1.989 -0.212; H 0.053 -5.074 0.419; H -1.387 -4.858 -0.624; H 0.249 -4.905 -1.353"}}, {"species": "Ni(CO)3(NCMe)⁺", "spin": "doublet", "⟨S²⟩_in_ωB97M-V": 0.76, "starts_relaxed": {"by the learned potential": 28, "by DFT": 3}, "in_ωB97X-D3(BJ)": {"parts": [{"part": "Ni", "count": 1, "Hirshfeld_charge_e": 0.15, "Hirshfeld_spin": 0.92}, {"part": "CO", "count": 3, "distances_Å": {"Ni–C": 1.975}, "Hirshfeld_charge_e": 0.18, "Hirshfeld_spin": 0.01}, {"part": "NCMe", "count": 1, "distances_Å": {"Ni–N": 1.994}, "Hirshfeld_charge_e": 0.29, "Hirshfeld_spin": 0.03}], "angles_degrees": {"C–Ni–C": [101, 123], "C–Ni–N": [99, 100, 137]}, "zero_point_energy_eV": 1.897, "atoms_Å": "Ni 0.000 0.000 0.000; C -1.283 -0.082 1.499; O -1.973 -0.065 2.385; C 1.155 1.568 -0.329; O 1.790 2.488 -0.446; C -1.229 0.122 -1.535; O -1.907 0.140 -2.429; C 3.116 -3.054 1.448; C 2.137 -2.064 1.014; N 1.367 -1.286 0.674; H 4.116 -2.597 1.466; H 2.855 -3.411 2.454; H 3.111 -3.901 0.745"}}, {"species": "Ni(CO)3(NCMe)⁻", "spin": "doublet", "⟨S²⟩_in_ωB97M-V": 0.78, "starts_relaxed": {"by the learned potential": 20, "by DFT": 7}, "in_ωB97X-D3(BJ)": {"parts": [{"part": "Ni", "count": 1, "Hirshfeld_charge_e": -0.2, "Hirshfeld_spin": 0.11}, {"part": "CO", "count": 3, "distances_Å": {"Ni–C": 1.769}, "Hirshfeld_charge_e": -0.25, "Hirshfeld_spin": 0.29}, {"part": "NCMe", "count": 1, "distances_Å": {"Ni–N": 6.301}, "Hirshfeld_charge_e": -0.06, "Hirshfeld_spin": 0.03}], "angles_degrees": {"C–Ni–C": [118, 121], "C–Ni–N": [70, 130]}, "zero_point_energy_eV": 1.883, "atoms_Å": "Ni 0.000 0.000 0.000; C -0.034 -1.230 1.271; O -0.117 -2.036 2.108; C 1.070 1.412 0.126; O 1.757 2.345 0.215; C -1.117 -0.165 -1.361; O -1.898 -0.285 -2.218; C -3.503 -0.978 1.050; C -4.835 -0.861 1.649; N -5.884 -0.773 2.118; H -2.947 -1.802 1.516; H -2.918 -0.057 1.187; H -3.586 -1.164 -0.030"}}], "notes_on_the_results": {"doubts": ["ωB97M-V lies 0.40 eV outside the other functionals' range for e⁻ + Ni(CO)3(NCMe) → Ni(CO)2(NCMe)⁺ (rearranged) + CO + 2 e⁻ (and over 0.3 eV for the adiabatic ionisation energy and 2 more thresholds), so the main value is unsure. In smaller compounds of transition metals where it did so, CCSD(T) usually lay towards the others.", "The double hybrid lies 1.96 eV outside the other functionals' range for e⁻ + Ni(CO)3(NCMe) → Ni(CO)2(NCMe)⁻ (rearranged) + CO⁺ + e⁻ (and over 0.6 eV for the adiabatic electron affinity, the adiabatic ionisation energy, the vertical ionisation energy and 7 more thresholds). Either side may be wrong, as where one determinant describes a species badly.", "In the reference determinant of B2GP-PLYP-D3(BJ), Ni(CO)3(NCMe)⁻ is a mixture of spins (⟨S²⟩ is 1.01, against 0.75 for a pure doublet), which makes B2GP-PLYP-D3(BJ) less sure.", "The methods disagree on the form of Ni(CO)2(NCMe): another is lower in B2GP-PLYP-D3(BJ), by up to 0.22 eV.", "The methods disagree on the form of Ni(CO)2(NCMe)⁻: another is lower in B2GP-PLYP-D3(BJ), by up to 0.55 eV.", "In the reference determinant of B2GP-PLYP-D3(BJ), Ni(CO)3⁻ is a mixture of spins (⟨S²⟩ is 0.99, against 0.75 for a pure doublet), which makes B2GP-PLYP-D3(BJ) less sure."]}, "run_times": ["ωB97X-D3(BJ) relaxations of a neutral species, with its vibrations, and its single points in four functionals and with spin–orbit coupling, and its ions at that structure, its Hartree–Fock orbitals and its dipole in small fields, in PySCF, 3 runs (7 to 13 atoms): 522 to 1,675 s each on 8 vCPUs (AMD EPYC, Intel Xeon).", "search over the ions' shapes, conformers and spins, with the learned potential OrbMol-v2, 4 runs (6 to 13 atoms): 21 to 73 s each on 4 vCPUs (AMD EPYC, Intel Xeon).", "ωB97X-D3(BJ) relaxations of a cation, with its vibrations, and its single points in four functionals and with spin–orbit coupling, in PySCF, 3 runs (7 to 13 atoms): 718 to 1,835 s each on 8 vCPUs (AMD EPYC).", "ωB97X-D3(BJ) relaxations of an anion, with its vibrations, and its single points in four functionals and with spin–orbit coupling, in PySCF, 4 runs (7 to 13 atoms): 696 to 2,602 s each on 8 vCPUs (AMD EPYC, Intel Xeon).", "ωB97X-D3(BJ) relaxations of an anion, with a single point in ωB97M-V, in PySCF (13 atoms): 639 s on 8 vCPUs (AMD EPYC).", "ωB97X-D3(BJ) relaxations of a neutral species, with its vibrations, and its single points in four functionals and with spin–orbit coupling, and its ions at that structure, its Hartree–Fock orbitals and its dipole in small fields, in PySCF, 3 runs (2 to 11 atoms): 21 to 974 s each on 4 vCPUs (AMD EPYC).", "ωB97X-D3(BJ) relaxations of an anion, with its vibrations, and its single points in four functionals and with spin–orbit coupling, in PySCF, 2 runs (11 atoms): 1,971 to 3,508 s each on 4 vCPUs (AMD EPYC, Intel Xeon).", "ωB97X-D3(BJ) relaxations of a cation, with its vibrations, and its single points in four functionals and with spin–orbit coupling, in PySCF, 2 runs (2 to 6 atoms): 26 to 126 s each on 4 vCPUs (AMD EPYC).", "ωB97X-D3(BJ) relaxations of an anion, in PySCF, 2 runs (2 to 6 atoms): 14 to 135 s each on 4 vCPUs (AMD EPYC)."]}